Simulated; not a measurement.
{"formula": "Sc2Pd3In2", "space_group": "R-3m", "property": "optical response and colour of a metal", "method": {"name": "r²SCAN", "program": "dft", "known_error": "In our tests on 21 metals, its reflectance near 633 nm missed the measured one by 4 percentage points in the median, but by 19 to 28 in copper, TiN and AuAl₂, and in an earlier test by 38 in VN."}, "notes": ["The spectrum is that of independent particles, without local fields or spin–orbit coupling. The free electrons' damping isn't calculated, but taken as 0.1 eV. The transitions between bands are smeared by 0.1 eV, and their lifetimes, which would smooth peaks and dips, are left out.", "A reflectance is a flat surface's at normal incidence, and the colour is that of its mirror reflection in daylight. They and ε are means over polarisations. The film is free-standing and has that mean ε, and the sunlight is AM1.5G. The sphere is far smaller than the wavelength, and a value for a range is a mean over photon energy.", "The lowest plasmon is taken as the first energy at which ε₁ rises through zero with an ε₂ under 2, or under 5 if that zero is sharp. The strongest peak of energy loss can lie far higher. Over 8 eV ε₁ often grazes zero, so the plasmon can be many eV wide, and another zero could have counted. Its energy hasn't been tested against measurement."], "structure": {"cell": {"a": 4.664, "c": 21.376}, "sites": [["Sc", "6c", 0, 0, 0.3833], ["Pd", "3a", 0, 0, 0], ["Pd", "6c", 0, 0, 0.256], ["In", "6c", 0, 0, 0.1291]], "relaxed_in": "r²SCAN", "starting_structure": "a calculated one from the Alexandria database"}, "values": {"unscreened_plasma_energy_of_free_electrons_eV": 3.31, "least_unscreened_plasma_energy_over_polarisations_eV": 2.84, "polarisation_of_plasmon_and_onset": "along c", "lowest_plasmon_eV": 10.84, "interband_onset_eV": null, "reflectance_percent": {"450 nm": 47, "550 nm": 52, "633 nm": 54, "650 nm": 56}, "permittivity_at_633_nm": {"ε1": -3.0, "ε2": 19}, "interband_ε2": {"0.5 eV": 53, "0.75 eV": 40, "1 eV": 34, "1.25 eV": 26, "1.5 eV": 22, "2 eV": 17, "3 eV": 12, "5 eV": 10}, "plasmonic_quality_−ε1/ε2_at_633_nm": 0.16, "colour_CIELAB": {"L*": 77, "a*": -1, "b*": 5, "C*": 5}, "sunlight_absorbed_by_an_opaque_piece_percent": 45, "daylight_through_a_10_nm_film_percent": 28, "width_of_hyperbolic_range_eV": 0.0, "absorption_of_a_small_sphere_in_water_um2_per_um3": {"400 to 700 nm": 17, "700 to 1350 nm": 5.4}, "mean_interband_ε2_from_800_to_2500_nm": 33}, "ground_state": {"method": "r²SCAN", "program": "dft", "energy_above_hull_meV_per_atom": 66, "magnetic_order": "none"}, "notes_on_the_results": {"notes": ["The free electrons' plasma energy is 3.31 eV (2.8 across c and 4.1 along c). The plasmon is given for light polarised along c, where the crystal conducts best. With the transitions between bands, the lowest plasmon lies at 10.84 eV, where that polarisation's ε₁ rises through zero and ε₂, with the free electrons' part, is 1.1.", "Up to 8 eV, the mean ε₂ of the transitions between bands has a local peak of 11 at 4.7 eV. For light polarised along c, the ε₂ of the transitions between bands is already over 1 at 0.3 eV, the lowest energy that is looked at, so no onset is given. A clear window, in which it stays under 1 just above the plasmon, is looked for only where the plasmon lies under 5 eV.", "At 633 nm, by axis, ε is 0.92 + 15i across c and −11 + 25i along c. Depending on the polarisation, it reflects 48% across c and 66% along c, a contrast of 18 points.", "The absorption of a small sphere of it in water has no strong, clear peak between 0.5 and 5 eV, but rises to 53 μm² per μm³ by 5 eV. The sphere's plasmon needs ε₁ near −3.5 and a small ε₂.", "From 0.47 eV to 3.83 eV, ε₁ is negative for one polarisation and positive for another, and that is the widest of several such stretches. But to count as hyperbolic it has to be larger in size than ε₂ in both, and no such range is 0.05 eV wide. Within that stretch it comes nearest at 0.72 eV, where ε is 11 + 36i across c and −28 + 56i along c."]}, "run_times": {"this_property": ["r²SCAN single point with independent-particle optics (7 atoms, 500 k-points, 117 bands, k·p interpolation between the k-points): 76 s on 4 vCPUs (AMD EPYC)."]}}